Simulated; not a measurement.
{"formula": "TiCoAs", "space_group": "F-43m", "property": "Raman spectrum", "method": {"name": "harmonic modes at Γ, from force constants, Born charges and Raman tensors by perturbation theory in r²SCAN, with Placzek's formula for a powder's areas at 532 nm and 300 K, off resonance", "program": "The DFT code, with our own scripts for the modes, their symmetries and their areas", "known_error": "In our tests on 40 insulators, half of 110 measured Raman lines were met within 1.4%, and nine in ten within 7%; the line of largest area was the one that is measured strongest in 8 of 10 crystals (whose spectra we took from memory), and no efficiency was set against a measured one."}, "notes": ["Strongest means of largest area. Widths aren't calculated, and a narrow line may stand taller.", "Only a few kinds of bond are examined in naming a mode's motion, so it may also stretch others.", "Stability away from Γ wasn't calculated.", "The remaining notes are on the crystal's structure and ground state.", "The gap in r²SCAN is typically 20 to 30% too narrow, by our tests."], "caution": "Some of these results are doubtful; see the notes after them.", "values": {"lines_allowed_by_symmetry": 2, "strongest_line_cm-1": 289, "strongest_line_percent_of_area": 91, "strongest_line_efficiency_1e-9_per_cm_per_sr": 6900, "total_efficiency_1e-9_per_cm_per_sr": 7600, "lines": [{"frequency_cm-1": 255, "symmetry": "T2", "area_percent_of_strongest": 10, "kinetic_energy_and_motion": "As 59%, Co 24%, Ti 18%; stretches Co–As"}, {"frequency_cm-1": 289, "symmetry": "T2", "area_percent_of_strongest": 100, "kinetic_energy_and_motion": "Ti 56%, Co 44%"}], "optical_modes_by_where_symmetry_allows_them": {"Raman and infrared": "2T2"}, "mean_electronic_permittivity": 17.65}, "structure": {"cell": {"a": 5.566}, "sites": [["Ti", "4a", 0, 0, 0], ["Co", "4c", 0.25, 0.25, 0.25], ["As", "4b", 0.5, 0.5, 0.5]], "relaxed_in": "r²SCAN", "starting_structure": "a calculated one from the Open Quantum Materials Database"}, "ground_state": {"method": "r²SCAN", "program": "dft", "energy_above_hull_meV_per_atom": 0, "magnetic_order": "none"}, "notes_on_the_results": {"notes": ["With a least direct gap of only 2.21 eV in r²SCAN, the Raman strengths are rough, and in our test a gap of 1.2 eV gave ZnO the wrong strongest line. They grow fast as a gap narrows, so any error in the gap shows in them, and a laser of 2.33 eV that is near the real gap, or above it, gives other strengths, by resonance.", "Polar modes are given at their transverse frequencies, with only the Raman area that is scattered within about 15 cm⁻¹ of those. Their longitudinal and oblique waves scatter at other frequencies, up to 361 cm⁻¹, and are left out of the lines, the total and the shares."]}, "run_times": {"this_property": ["r²SCAN DFPT Γ-point phonons, permittivity and Born charges with their ground state (3 atoms, 7×7×7 k-mesh, further k-points of its own for the field's response): 21 s on 4 vCPUs (Intel Xeon).", "r²SCAN DFPT Raman tensors and χ⁽²⁾ with their ground state (3 atoms, 6×6×6 k-mesh, further k-points of its own for the field's response): 15 s on 16 vCPUs (Intel Xeon).", "Together these used 5.4 vCPU-minutes."]}}